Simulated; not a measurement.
{"formula": "InF2", "space_group": "C2/c", "property": "surface energy and band edges", "of": {"face": "(1 1 1)", "termination": "F, with F at 0.76 Å beneath it as cut"}, "method": {"name": "r²SCAN on a slab, with HSE06 for the band edges that are marked so", "program": "dft", "known_error": "In our tests on ten faces, ionisation energies were on average 0.4 eV off in HSE06 and 0.8 in r²SCAN, and up to 1.1 and 1.7 too low (MgO), and seven faces' affinities 0.3 and 0.4 eV off on average, and up to 0.9 and 1.2; the surface energy is untested."}, "notes": ["The cut isn't flat, but goes round some atoms.", "The cut breaks 7.1 In–F (2.10 to 2.41 Å) bonds per nm², for the two new faces together.", "The slab is bare and stoichiometric. A learned potential (PET-OMat) chose its cut and starting positions, from which r²SCAN relaxed it, with its middle held. A reconstruction may have been missed.", "The remaining notes are on the crystal's structure and ground state.", "The gap of a halide in r²SCAN is typically 25 to 35% too narrow, by our tests."], "caution": "Some of these results are doubtful; see the notes after them.", "values": {"surface_energy_J_per_m2": 0.36, "ionisation_energy_eV": 5.32, "electron_affinity_eV": 3.95, "ionisation_energy_hse06_eV": 5.51, "electron_affinity_hse06_eV": 3.6, "gap_at_face_eV": 1.37, "tensile_surface_stress_averaged_over_directions_N_per_m": 0.1, "outer_atoms_move_out_from_slab_middle_A": {"F": -0.04}}, "structure": {"cell": {"a": 13.382, "b": 5.287, "c": 5.829, "beta": 106.36}, "sites": [["In", "4c", 0.25, 0.25, 0], ["In", "4e", 0, 0.2457, 0.25], ["F", "8f", 0.1045, 0.405, 0.9522], ["F", "8f", 0.2037, 0.0633, 0.6682]], "relaxed_in": "r²SCAN", "starting_structure": "a calculated one from the Alexandria database", "slab": {"atoms": 60, "thickness_A": 17.5, "surface_cell": {"a": 7.19, "b": 7.87, "gamma": 93.0}}}, "ground_state": {"method": "r²SCAN", "program": "dft", "energy_above_hull_meV_per_atom": 0, "magnetic_order": "none"}, "notes_on_the_results": {"notes": ["Relaxing forms new In–F bonds of 2.27 Å in place of severed ones.", "It moves In atoms by up to 3.3 Å, so the values are of a face that has rearranged, and may no longer end as it was cut.", "Another cut of this face gives 0.42 J/m²."]}, "run_times": {"this_property": ["The learned potential PET-OMat, first guess at the structure, which DFT may not use (12 atoms): 11 s on 4 vCPUs (Intel Xeon).", "The learned potential PET-OMat, screening and relaxations of candidate slabs, 3 runs (at most 128 atoms): from 2.5 min (1 face) to 9.4 min (15 faces) on 16 vCPUs (AMD EPYC), summing to 14 min.", "r²SCAN relaxation in a fixed cell, 10 runs (cell with vacuum): from 12 s (24 atoms, 12 k-points, 5 steps) to 72 s (36 atoms, 9 k-points, 17 steps) on 16 vCPUs (AMD EPYC), summing to 6.1 min.", "r²SCAN single point, 10 runs (cell with vacuum): from 11 s (24 atoms, 16 k-points) to 25 s (60 atoms, 9 k-points) on 16 vCPUs (AMD EPYC), summing to 3.0 min.", "r²SCAN single point, 8 runs: from 6 s (12 atoms, 63 k-points) to 23 s (36 atoms, 4 k-points, cell with vacuum) on 4 vCPUs (AMD EPYC), summing to 2.0 min.", "r²SCAN single point with band energies, 5 runs (cell with vacuum): from 39 s (60 atoms, 9 k-points, bands at 20 k-points) to 51 s (36 atoms, 16 k-points, bands at 38 k-points) on 16 vCPUs (AMD EPYC), summing to 3.8 min.", "r²SCAN single point with band energies, 2 runs (12 atoms, bands at 1 k-point): 6 s (48 k-points) and 10 s (75 k-points) on 4 vCPUs (AMD EPYC).", "HSE06 single point with band energies (12 atoms, 75 k-points, bands at 2 k-points): 22 s on 16 vCPUs (AMD EPYC).", "HSE06 single point, 5 runs (cell with vacuum): from 29 s (24 atoms, 9 k-points) to 42 s (36 atoms, 4 k-points) on 16 vCPUs (AMD EPYC), summing to 3.2 min.", "Together these used 8.4 vCPU-hours.", "These runs were for 5 cuts of its faces together."]}}